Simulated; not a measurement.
{"material": "amorphous Sm₀.₉Sc₀.₁O₁.₅ on 4H-SiC", "family": "amorphous insulators on GaN and silicon carbide", "design": {"channel": "4H-SiC", "host": "Sm", "guest": "Sc", "share": 0.1, "nitrogen": 0}, "what": "one periodic stack of partly crystallised Sm₀.₉Sc₀.₁O₁.₅ and 4H-SiC(0001), with two interfaces", "formula": "Sc4Sm32C120H24O66Si120", "method": "Quenched from the melt with the learned potential PET-MAD, and partly relaxed in r²SCAN (our DFT code) with the channel's inner planes held. The barriers use this stack's line-up, HSE06 edges for the channel, and dielectric-dependent PBE0 edges for the vibrating glass. The channel is two mirrored halves, whose backs are capped with hydrogen and face each other across a gap.", "check_against_measurements": {"summary": "Barriers for holes were compared with 18 photoemission values from three groups, mostly of simple oxides on GaN. A change of insulator within one group's values was 0.63 eV off, against 1.03 eV for predicting no change, but among the metal oxides alone it was hardly better than predicting no change. Barriers for electrons failed the same check (1.6 eV off, no better than no change), and oxynitrides, the interface's own dipole and the other properties are unchecked.", "properties": {"barrier for holes": {"bar": "missed, with an error in a change of 0.63 eV, where 0.5 was allowed and predicting no change gives 1.03", "least_change_taken_as_resolved": "0.65 eV"}}, "failed": {"barrier for electrons": "an error in a change of 1.63 eV, against a bar of 0.50 and 1.60 for predicting no change"}}, "known_limit": "Against 12 measured cases on GaN and SiC, ten of this method's conduction edges were within about 0.8 eV, as often high as low. MgO's was about 3 eV too low, and that of an oxide of Al and Ti 1.5 eV too high. So a change in the barrier for electrons between insulators was no better than predicting none. Where our DFT code holds a lanthanide's 4f shell in the core, it uses pslibrary's PAW files with an added f projector. That projector was set by agreement with VASP, so a repeat in VASP isn't wholly independent.", "caveats": ["The learned potential treated Sm as Y. DFT has Sm with its 4f shell in the core, so the edges leave out any 4f levels.", "By our own rule, a cell is partly crystallised if its cations' strongest Bragg peak is over half a perfect crystal's. Glassy ones have 0.15 to 0.4 of it, and some lie between.", "The hybrid's gaps of these glasses can miss those of real films by about 2 eV either way. Silica's is 9.9 eV against a measured 8.9 (Afanas'ev and Stesmans, 2000), and MgO's barriers on GaN are 2.3 eV for holes and 0.1 for electrons, against a measured 1.2 and 2.8 (Supardan and colleagues, 2019)."], "caution": "Some of these results are doubtful; see the notes after them.", "quench_ps": 13.8, "partly_crystallised": true, "strongest_bragg_peak_of_the_cations": 0.521, "barriers_ev": {"electrons": -0.139, "holes": 2.118}, "r2scan_gap_at_one_k_point_ev": 1.225, "largest_force_left_ev_angstrom": 0.408, "structure_from_learned_potential": {"lattice_angstrom": [[9.228, 5.328, 0.0], [-9.228, 5.328, 0.0], [0.0, 0.0, 45.065]], "sites_fractional": [["Si", 0.0024, 0.4996, 0.6099], ["Si", 0.167, 0.8361, 0.6089], ["Si", 0.0006, 0.0049, 0.6087], ["Si", 0.1709, 0.3348, 0.6071], ["Si", 0.3312, 0.6699, 0.6072], ["Si", 0.3327, 0.1687, 0.6075], ["Si", 0.4995, 0.5036, 0.6086], ["Si", 0.6662, 0.8362, 0.6092], ["Si", 0.5034, 0.0051, 0.6072], ["Si", 0.6682, 0.3359, 0.6103], ["Si", 0.8323, 0.667, 0.6097], ["Si", 0.8357, 0.1695, 0.6067], ["C", 0.164, 0.6684, 0.5945], ["C", 0.3337, 0.0015, 0.5945], ["C", 0.1672, 0.1676, 0.5934], ["C", 0.3346, 0.5038, 0.5938], ["C", 0.5008, 0.836, 0.5942], ["C", 0.5012, 0.3364, 0.5951], ["C", 0.6674, 0.6695, 0.5953], ["C", 0.8323, 0.0005, 0.5943], ["C", 0.6691, 0.1712, 0.594], ["C", 0.8356, 0.5016, 0.5958], ["C", 0.9995, 0.835, 0.5954], ["C", 0.0032, 0.3359, 0.5942], ["Si", 0.1655, 0.6667, 0.5524], ["Si", 0.333, 1.0, 0.5523], ["Si", 0.1666, 0.1665, 0.552], ["Si", 0.3337, 0.5006, 0.5521], ["Si", 0.5005, 0.8338, 0.5522], ["Si", 0.5005, 0.3341, 0.5527], ["Si", 0.6669, 0.6673, 0.5528], ["Si", 0.8329, 0.9996, 0.5523], ["Si", 0.667, 0.1679, 0.5522], ["Si", 0.8338, 0.5003, 0.5531], ["Si", 0.9997, 0.8333, 0.5529], ["Si", 0.0005, 0.3341, 0.5522], ["C", 0.1667, 0.5, 0.5384], ["C", 0.3333, 0.8333, 0.5384], ["C", 0.1667, 1.0, 0.5384], ["C", 0.3333, 0.3333, 0.5384], ["C", 0.5, 0.6667, 0.5384], ["C", 0.5, 0.1667, 0.5384], ["C", 0.6667, 0.5, 0.5384], ["C", 0.8333, 0.8333, 0.5384], ["C", 0.6667, 1.0, 0.5384], ["C", 0.8333, 0.3333, 0.5384], ["C", 0.0, 0.6667, 0.5384], ["C", 0.0, 0.1667, 0.5384], ["Si", 0.1667, 0.5, 0.4964], ["Si", 0.3333, 0.8333, 0.4964], ["Si", 0.1667, 1.0, 0.4964], ["Si", 0.3333, 0.3333, 0.4964], ["Si", 0.5, 0.6667, 0.4964], ["Si", 0.5, 0.1667, 0.4964], ["Si", 0.6667, 0.5, 0.4964], ["Si", 0.8333, 0.8333, 0.4964], ["Si", 0.6667, 1.0, 0.4964], ["Si", 0.8333, 0.3333, 0.4964], ["Si", 0.0, 0.6667, 0.4964], ["Si", 0.0, 0.1667, 0.4964], ["C", 0.1667, 0.6667, 0.4824], ["C", 0.3333, 0.0, 0.4824], ["C", 0.1667, 0.1667, 0.4824], ["C", 0.3333, 0.5, 0.4824], ["C", 0.5, 0.8333, 0.4824], ["C", 0.5, 0.3333, 0.4824], ["C", 0.6667, 0.6667, 0.4824], ["C", 0.8333, 0.0, 0.4824], ["C", 0.6667, 0.1667, 0.4824], ["C", 0.8333, 0.5, 0.4824], ["C", 0.0, 0.8333, 0.4824], ["C", 0.0, 0.3333, 0.4824], ["Si", 0.1667, 0.6667, 0.4405], ["Si", 0.3333, 0.0, 0.4405], ["Si", 0.1667, 0.1667, 0.4405], ["Si", 0.3333, 0.5, 0.4405], ["Si", 0.5, 0.8333, 0.4405], ["Si", 0.5, 0.3333, 0.4405], ["Si", 0.6667, 0.6667, 0.4405], ["Si", 0.8333, 0.0, 0.4405], ["Si", 0.6667, 0.1667, 0.4405], ["Si", 0.8333, 0.5, 0.4405], ["Si", 0.0, 0.8333, 0.4405], ["Si", 0.0, 0.3333, 0.4405], ["C", 1.0, 0.5, 0.4266], ["C", 0.1667, 0.8333, 0.4266], ["C", 0.0, 0.0, 0.4266], ["C", 0.1667, 0.3333, 0.4266], ["C", 0.3333, 0.6667, 0.4266], ["C", 0.3333, 0.1667, 0.4266], ["C", 0.5, 0.5, 0.4266], ["C", 0.6667, 0.8333, 0.4266], ["C", 0.5, 1.0, 0.4266], ["C", 0.6667, 0.3333, 0.4266], ["C", 0.8333, 0.6667, 0.4266], ["C", 0.8333, 0.1667, 0.4266], ["Si", 1.0, 0.5, 0.3846], ["Si", 0.1667, 0.8333, 0.3846], ["Si", 0.0, 0.0, 0.3846], ["Si", 0.1667, 0.3333, 0.3846], ["Si", 0.3333, 0.6667, 0.3846], ["Si", 0.3333, 0.1667, 0.3846], ["Si", 0.5, 0.5, 0.3846], ["Si", 0.6667, 0.8333, 0.3846], ["Si", 0.5, 1.0, 0.3846], ["Si", 0.6667, 0.3333, 0.3846], ["Si", 0.8333, 0.6667, 0.3846], ["Si", 0.8333, 0.1667, 0.3846], ["C", 0.1667, 0.6667, 0.3706], ["C", 0.3333, 0.0, 0.3706], ["C", 0.1667, 0.1667, 0.3706], ["C", 0.3333, 0.5, 0.3706], ["C", 0.5, 0.8333, 0.3706], ["C", 0.5, 0.3333, 0.3706], ["C", 0.6667, 0.6667, 0.3706], ["C", 0.8333, 0.0, 0.3706], ["C", 0.6667, 0.1667, 0.3706], ["C", 0.8333, 0.5, 0.3706], ["C", 0.0, 0.8333, 0.3706], ["C", 0.0, 0.3333, 0.3706], ["H", 0.1667, 0.6667, 0.3469], ["H", 0.3333, 0.0, 0.3469], ["H", 0.1667, 0.1667, 0.3469], ["H", 0.3333, 0.5, 0.3469], ["H", 0.5, 0.8333, 0.3469], ["H", 0.5, 0.3333, 0.3469], ["H", 0.6667, 0.6667, 0.3469], ["H", 0.8333, 0.0, 0.3469], ["H", 0.6667, 0.1667, 0.3469], ["H", 0.8333, 0.5, 0.3469], ["H", 0.0, 0.8333, 0.3469], ["H", 0.0, 0.3333, 0.3469], ["Si", 0.999, 0.5035, 0.9985], ["Si", 0.1736, 0.8415, 0.0008], ["Si", 0.0032, 0.0042, 0.9988], ["Si", 0.1682, 0.3351, 0.9982], ["Si", 0.3308, 0.6691, 0.9998], ["Si", 0.3394, 0.1711, 0.9986], ["Si", 0.5041, 0.5123, 0.0005], ["Si", 0.6699, 0.8367, 0.0041], ["Si", 0.5059, 0.0042, 0.9995], ["Si", 0.6679, 0.3388, 0.9994], ["Si", 0.8323, 0.6672, 0.0003], ["Si", 0.8368, 0.1702, 0.9987], ["C", 0.166, 0.6698, 0.0139], ["C", 0.3404, 0.0063, 0.0143], ["C", 0.1698, 0.1693, 0.013], ["C", 0.3323, 0.5027, 0.0138], ["C", 0.5005, 0.8348, 0.0142], ["C", 0.5016, 0.3407, 0.0134], ["C", 0.6702, 0.6713, 0.0157], ["C", 0.8374, 0.0049, 0.0139], ["C", 0.6706, 0.1708, 0.0135], ["C", 0.8345, 0.5026, 0.0143], ["C", 0.002, 0.837, 0.0135], ["C", 0.0026, 0.3368, 0.0129], ["Si", 0.166, 0.6666, 0.0556], ["Si", 0.3348, 0.0016, 0.0558], ["Si", 0.1674, 0.1671, 0.0551], ["Si", 0.3324, 0.4998, 0.0555], ["Si", 0.4999, 0.8334, 0.0562], ["Si", 0.5, 0.3344, 0.0553], ["Si", 0.6672, 0.667, 0.0568], ["Si", 0.8343, 0.001, 0.056], ["Si", 0.6675, 0.1677, 0.0553], ["Si", 0.8338, 0.5002, 0.0556], ["Si", 0.0005, 0.8341, 0.0555], ["Si", 0.0005, 0.3342, 0.0551], ["C", 0.1667, 0.5, 0.0697], ["C", 0.3333, 0.8333, 0.0697], ["C", 0.1667, 1.0, 0.0697], ["C", 0.3333, 0.3333, 0.0697], ["C", 0.5, 0.6667, 0.0697], ["C", 0.5, 0.1667, 0.0697], ["C", 0.6667, 0.5, 0.0697], ["C", 0.8333, 0.8333, 0.0697], ["C", 0.6667, 1.0, 0.0697], ["C", 0.8333, 0.3333, 0.0697], ["C", 0.0, 0.6667, 0.0697], ["C", 0.0, 0.1667, 0.0697], ["Si", 0.1667, 0.5, 0.1117], ["Si", 0.3333, 0.8333, 0.1117], ["Si", 0.1667, 1.0, 0.1117], ["Si", 0.3333, 0.3333, 0.1117], ["Si", 0.5, 0.6667, 0.1117], ["Si", 0.5, 0.1667, 0.1117], ["Si", 0.6667, 0.5, 0.1117], ["Si", 0.8333, 0.8333, 0.1117], ["Si", 0.6667, 1.0, 0.1117], ["Si", 0.8333, 0.3333, 0.1117], ["Si", 0.0, 0.6667, 0.1117], ["Si", 0.0, 0.1667, 0.1117], ["C", 0.1667, 0.6667, 0.1257], ["C", 0.3333, 0.0, 0.1257], ["C", 0.1667, 0.1667, 0.1257], ["C", 0.3333, 0.5, 0.1257], ["C", 0.5, 0.8333, 0.1257], ["C", 0.5, 0.3333, 0.1257], ["C", 0.6667, 0.6667, 0.1257], ["C", 0.8333, 0.0, 0.1257], ["C", 0.6667, 0.1667, 0.1257], ["C", 0.8333, 0.5, 0.1257], ["C", 0.0, 0.8333, 0.1257], ["C", 0.0, 0.3333, 0.1257], ["Si", 0.1667, 0.6667, 0.1676], ["Si", 0.3333, 0.0, 0.1676], ["Si", 0.1667, 0.1667, 0.1676], ["Si", 0.3333, 0.5, 0.1676], ["Si", 0.5, 0.8333, 0.1676], ["Si", 0.5, 0.3333, 0.1676], ["Si", 0.6667, 0.6667, 0.1676], ["Si", 0.8333, 0.0, 0.1676], ["Si", 0.6667, 0.1667, 0.1676], ["Si", 0.8333, 0.5, 0.1676], ["Si", 0.0, 0.8333, 0.1676], ["Si", 0.0, 0.3333, 0.1676], ["C", 1.0, 0.5, 0.1815], ["C", 0.1667, 0.8333, 0.1815], ["C", 0.0, 0.0, 0.1815], ["C", 0.1667, 0.3333, 0.1815], ["C", 0.3333, 0.6667, 0.1815], ["C", 0.3333, 0.1667, 0.1815], ["C", 0.5, 0.5, 0.1815], ["C", 0.6667, 0.8333, 0.1815], ["C", 0.5, 1.0, 0.1815], ["C", 0.6667, 0.3333, 0.1815], ["C", 0.8333, 0.6667, 0.1815], ["C", 0.8333, 0.1667, 0.1815], ["Si", 1.0, 0.5, 0.2235], ["Si", 0.1667, 0.8333, 0.2235], ["Si", 0.0, 0.0, 0.2235], ["Si", 0.1667, 0.3333, 0.2235], ["Si", 0.3333, 0.6667, 0.2235], ["Si", 0.3333, 0.1667, 0.2235], ["Si", 0.5, 0.5, 0.2235], ["Si", 0.6667, 0.8333, 0.2235], ["Si", 0.5, 1.0, 0.2235], ["Si", 0.6667, 0.3333, 0.2235], ["Si", 0.8333, 0.6667, 0.2235], ["Si", 0.8333, 0.1667, 0.2235], ["C", 0.1667, 0.6667, 0.2375], ["C", 0.3333, 0.0, 0.2375], ["C", 0.1667, 0.1667, 0.2375], ["C", 0.3333, 0.5, 0.2375], ["C", 0.5, 0.8333, 0.2375], ["C", 0.5, 0.3333, 0.2375], ["C", 0.6667, 0.6667, 0.2375], ["C", 0.8333, 0.0, 0.2375], ["C", 0.6667, 0.1667, 0.2375], ["C", 0.8333, 0.5, 0.2375], ["C", 0.0, 0.8333, 0.2375], ["C", 0.0, 0.3333, 0.2375], ["H", 0.1667, 0.6667, 0.2612], ["H", 0.3333, 0.0, 0.2612], ["H", 0.1667, 0.1667, 0.2612], ["H", 0.3333, 0.5, 0.2612], ["H", 0.5, 0.8333, 0.2612], ["H", 0.5, 0.3333, 0.2612], ["H", 0.6667, 0.6667, 0.2612], ["H", 0.8333, 0.0, 0.2612], ["H", 0.6667, 0.1667, 0.2612], ["H", 0.8333, 0.5, 0.2612], ["H", 0.0, 0.8333, 0.2612], ["H", 0.0, 0.3333, 0.2612], ["Sm", 0.373, 0.8723, 0.7467], ["O", 0.3212, 0.0618, 0.7585], ["O", 0.228, 0.2021, 0.9071], ["Sm", 0.7955, 0.8676, 0.871], ["Sm", 0.1621, 0.67, 0.6776], ["Sm", 0.0186, 0.3061, 0.6746], ["Sm", 0.8723, 0.7186, 0.8071], ["O", 0.1706, 0.8411, 0.6461], ["O", 0.8283, 0.189, 0.7039], ["O", 0.4861, 0.258, 0.6991], ["O", 0.2562, 0.2162, 0.8145], ["O", 0.1733, 0.9304, 0.7033], ["O", 0.4413, 0.4273, 0.8592], ["O", 0.1155, 0.8012, 0.8197], ["O", 0.6703, 0.34, 0.6463], ["O", 0.5946, 0.872, 0.8517], ["Sm", 0.7158, 0.4906, 0.6825], ["Sm", 0.992, 0.8171, 0.9394], ["O", 0.9941, 0.5032, 0.9624], ["O", 0.3289, 0.6768, 0.964], ["O", 0.9812, 0.9246, 0.8991], ["Sm", 0.5329, 0.749, 0.9362], ["O", 0.8187, 0.6656, 0.9649], ["Sm", 0.0116, 0.1594, 0.8123], ["O", 0.1395, 0.7748, 0.9109], ["Sc", 0.6035, 0.0214, 0.8826], ["Sm", 0.3437, 0.3309, 0.6754], ["O", 0.5998, 0.88, 0.7509], ["Sm", 0.3672, 0.0351, 0.6756], ["O", 0.0156, 0.4919, 0.6468], ["Sm", 0.0967, 0.0305, 0.7372], ["O", 0.9562, 0.6255, 0.6982], ["O", 0.7986, 0.3383, 0.8557], ["O", 0.7788, 0.043, 0.9014], ["Sm", 0.29, 0.0171, 0.8089], ["O", 0.3974, 0.4119, 0.7586], ["Sm", 0.5294, 0.2982, 0.7463], ["O", 0.6344, 0.4128, 0.815], ["O", 0.6197, 0.7004, 0.897], ["Sm", 0.68, 0.0263, 0.6734], ["O", 0.9509, 0.7986, 0.7594], ["O", 0.3884, 0.8771, 0.7954], ["Sc", 0.2562, 0.2203, 0.8629], ["O", 0.9923, 0.3642, 0.9091], ["Sm", 0.7886, 0.1068, 0.75], ["Sm", 0.6685, 0.4446, 0.8618], ["Sm", 0.9725, 0.8511, 0.6752], ["O", 0.3235, 0.6744, 0.6432], ["O", 0.8738, 0.9097, 0.713], ["Sm", 0.3658, 0.3706, 0.936], ["O", 0.9997, 0.0119, 0.6446], ["O", 0.3506, 0.1744, 0.9624], ["O", 0.033, 0.1889, 0.7613], ["O", 0.1631, 0.2377, 0.7071], ["Sm", 0.7778, 0.2804, 0.933], ["O", 0.1727, 0.5955, 0.8625], ["O", 0.5118, 0.9962, 0.9637], ["O", 0.8401, 0.6669, 0.8575], ["O", 0.8417, 0.1716, 0.6432], ["Sm", 0.7939, 0.3269, 0.8049], ["O", 0.3826, 0.6178, 0.8171], ["Sm", 0.1725, 0.6301, 0.8076], ["O", 0.6761, 0.2256, 0.7617], ["Sm", 0.5841, 0.8514, 0.803], ["Sm", 0.0065, 0.1497, 0.9221], ["O", 0.5138, 0.0176, 0.6435], ["O", 0.1853, 0.8595, 0.9651], ["Sm", 0.4139, 0.6397, 0.8685], ["Sc", 0.0113, 0.3845, 0.863], ["O", 0.0659, 0.2261, 0.861], ["O", 0.7786, 0.0935, 0.8003], ["O", 0.7339, 0.5149, 0.737], ["Sm", 0.4738, 0.6774, 0.6755], ["Sm", 0.0893, 0.8264, 0.8681], ["O", 0.4931, 0.5096, 0.6453], ["O", 0.924, 0.9305, 0.8276], ["O", 0.0275, 0.3843, 0.8154], ["O", 0.5738, 0.1722, 0.9052], ["O", 0.4483, 0.8609, 0.9062], ["Sm", 0.1614, 0.5846, 0.9265], ["O", 0.844, 0.1649, 0.9626], ["O", 0.9314, 0.5517, 0.7881], ["O", 0.8263, 0.6651, 0.6465], ["Sm", 0.4495, 0.4575, 0.8066], ["O", 0.1812, 0.3299, 0.6432], ["O", 0.2811, 0.0405, 0.8583], ["Sm", 0.2084, 0.4066, 0.7414], ["O", 0.5795, 0.5898, 0.7015], ["O", 0.3285, 0.1673, 0.6441], ["Sc", 0.955, 0.6201, 0.7454], ["O", 0.6586, 0.6902, 0.7904], ["O", 0.1728, 0.3295, 0.9618], ["Sm", 0.3703, 0.003, 0.9308], ["O", 0.4344, 0.8724, 0.6964], ["O", 0.3417, 0.5489, 0.9139], ["O", 0.6686, 0.3405, 0.9639], ["O", 0.1848, 0.6463, 0.7523], ["O", 0.5127, 0.5463, 0.9651], ["Sm", 0.707, 0.7205, 0.7409], ["O", 0.237, 0.5167, 0.6963], ["O", 0.6566, 0.8403, 0.6465], ["O", 0.9984, 0.0048, 0.9625]]}, "structure_after_r2scan": {"lattice_angstrom": [[9.228, 5.328, 0.0], [-9.228, 5.328, 0.0], [0.0, 0.0, 45.065]], "sites_fractional": [["Si", 0.0014, 0.4985, 0.6088], ["Si", 0.1652, 0.8321, 0.6084], ["Si", 0.9996, 0.0018, 0.608], ["Si", 0.1698, 0.331, 0.6067], ["Si", 0.3311, 0.6656, 0.6075], ["Si", 0.3323, 0.1657, 0.607], ["Si", 0.4992, 0.4993, 0.608], ["Si", 0.6664, 0.8314, 0.6076], ["Si", 0.5033, 0.9993, 0.6068], ["Si", 0.6657, 0.3288, 0.6087], ["Si", 0.8304, 0.6619, 0.6092], ["Si", 0.8336, 0.1658, 0.606], ["C", 0.165, 0.6662, 0.5943], ["C", 0.3336, 0.9982, 0.5945], ["C", 0.1665, 0.1643, 0.5931], ["C", 0.3338, 0.5002, 0.5937], ["C", 0.4998, 0.8311, 0.5938], ["C", 0.5003, 0.3328, 0.5944], ["C", 0.667, 0.665, 0.5944], ["C", 0.8323, 0.9982, 0.5936], ["C", 0.6673, 0.166, 0.5932], ["C", 0.8335, 0.4977, 0.5952], ["C", 0.9979, 0.8315, 0.5952], ["C", 0.0021, 0.3332, 0.594], ["Si", 0.166, 0.6665, 0.5524], ["Si", 0.3332, 0.9994, 0.5524], ["Si", 0.1664, 0.166, 0.5519], ["Si", 0.3336, 0.5001, 0.5521], ["Si", 0.5, 0.8328, 0.5521], ["Si", 0.5002, 0.3334, 0.5525], ["Si", 0.6668, 0.6663, 0.5525], ["Si", 0.833, 0.9993, 0.552], ["Si", 0.6667, 0.1667, 0.5519], ["Si", 0.8335, 0.4997, 0.5528], ["Si", 0.9993, 0.8327, 0.5528], ["Si", 0.0005, 0.3337, 0.5522], ["C", 0.1667, 0.5, 0.5384], ["C", 0.3333, 0.8333, 0.5384], ["C", 0.1667, 1.0, 0.5384], ["C", 0.3333, 0.3333, 0.5384], ["C", 0.5, 0.6667, 0.5384], ["C", 0.5, 0.1667, 0.5384], ["C", 0.6667, 0.5, 0.5384], ["C", 0.8333, 0.8333, 0.5384], ["C", 0.6667, 1.0, 0.5384], ["C", 0.8333, 0.3333, 0.5384], ["C", 0.0, 0.6667, 0.5384], ["C", 0.0, 0.1667, 0.5384], ["Si", 0.1667, 0.5, 0.4964], ["Si", 0.3333, 0.8333, 0.4964], ["Si", 0.1667, 1.0, 0.4964], ["Si", 0.3333, 0.3333, 0.4964], ["Si", 0.5, 0.6667, 0.4964], ["Si", 0.5, 0.1667, 0.4964], ["Si", 0.6667, 0.5, 0.4964], ["Si", 0.8333, 0.8333, 0.4964], ["Si", 0.6667, 1.0, 0.4964], ["Si", 0.8333, 0.3333, 0.4964], ["Si", 0.0, 0.6667, 0.4964], ["Si", 0.0, 0.1667, 0.4964], ["C", 0.1667, 0.6667, 0.4824], ["C", 0.3333, 0.0, 0.4824], ["C", 0.1667, 0.1667, 0.4824], ["C", 0.3333, 0.5, 0.4824], ["C", 0.5, 0.8333, 0.4824], ["C", 0.5, 0.3333, 0.4824], ["C", 0.6667, 0.6667, 0.4824], ["C", 0.8333, 0.0, 0.4824], ["C", 0.6667, 0.1667, 0.4824], ["C", 0.8333, 0.5, 0.4824], ["C", 0.0, 0.8333, 0.4824], ["C", 0.0, 0.3333, 0.4824], ["Si", 0.1667, 0.6667, 0.4405], ["Si", 0.3333, 0.0, 0.4405], ["Si", 0.1667, 0.1667, 0.4405], ["Si", 0.3333, 0.5, 0.4405], ["Si", 0.5, 0.8333, 0.4405], ["Si", 0.5, 0.3333, 0.4405], ["Si", 0.6667, 0.6667, 0.4405], ["Si", 0.8333, 0.0, 0.4405], ["Si", 0.6667, 0.1667, 0.4405], ["Si", 0.8333, 0.5, 0.4405], ["Si", 0.0, 0.8333, 0.4405], ["Si", 0.0, 0.3333, 0.4405], ["C", 1.0, 0.5, 0.4266], ["C", 0.1667, 0.8333, 0.4266], ["C", 0.0, 0.0, 0.4266], ["C", 0.1667, 0.3333, 0.4266], ["C", 0.3333, 0.6667, 0.4266], ["C", 0.3333, 0.1667, 0.4266], ["C", 0.5, 0.5, 0.4266], ["C", 0.6667, 0.8333, 0.4266], ["C", 0.5, 1.0, 0.4266], ["C", 0.6667, 0.3333, 0.4266], ["C", 0.8333, 0.6667, 0.4266], ["C", 0.8333, 0.1667, 0.4266], ["Si", 1.0, 0.5, 0.3846], ["Si", 0.1667, 0.8333, 0.3846], ["Si", 0.0, 0.0, 0.3846], ["Si", 0.1667, 0.3333, 0.3846], ["Si", 0.3333, 0.6667, 0.3846], ["Si", 0.3333, 0.1667, 0.3846], ["Si", 0.5, 0.5, 0.3846], ["Si", 0.6667, 0.8333, 0.3846], ["Si", 0.5, 1.0, 0.3846], ["Si", 0.6667, 0.3333, 0.3846], ["Si", 0.8333, 0.6667, 0.3846], ["Si", 0.8333, 0.1667, 0.3846], ["C", 0.1667, 0.6667, 0.3706], ["C", 0.3333, 0.0, 0.3706], ["C", 0.1667, 0.1667, 0.3706], ["C", 0.3333, 0.5, 0.3706], ["C", 0.5, 0.8333, 0.3706], ["C", 0.5, 0.3333, 0.3706], ["C", 0.6667, 0.6667, 0.3706], ["C", 0.8333, 0.0, 0.3706], ["C", 0.6667, 0.1667, 0.3706], ["C", 0.8333, 0.5, 0.3706], ["C", 0.0, 0.8333, 0.3706], ["C", 0.0, 0.3333, 0.3706], ["H", 0.1667, 0.6667, 0.3469], ["H", 0.3333, 0.0, 0.3469], ["H", 0.1667, 0.1667, 0.3469], ["H", 0.3333, 0.5, 0.3469], ["H", 0.5, 0.8333, 0.3469], ["H", 0.5, 0.3333, 0.3469], ["H", 0.6667, 0.6667, 0.3469], ["H", 0.8333, 0.0, 0.3469], ["H", 0.6667, 0.1667, 0.3469], ["H", 0.8333, 0.5, 0.3469], ["H", 0.0, 0.8333, 0.3469], ["H", 0.0, 0.3333, 0.3469], ["Si", 0.9915, 0.4972, 0.0005], ["Si", 0.1743, 0.8403, 0.0008], ["Si", 0.0027, 0.0009, 0.9993], ["Si", 0.1673, 0.3345, 0.9976], ["Si", 0.3293, 0.6655, 0.9995], ["Si", 0.3386, 0.1716, 0.9981], ["Si", 0.4987, 0.5084, 1.0], ["Si", 0.6694, 0.8351, 0.0101], ["Si", 0.5059, 0.0081, 0.998], ["Si", 0.6636, 0.3422, 1.0], ["Si", 0.8285, 0.6648, 0.0013], ["Si", 0.8378, 0.1675, 0.0004], ["C", 0.1645, 0.667, 0.0134], ["C", 0.3405, 0.006, 0.0139], ["C", 0.1681, 0.1682, 0.0125], ["C", 0.3301, 0.5012, 0.0138], ["C", 0.5004, 0.8361, 0.0128], ["C", 0.4982, 0.3399, 0.014], ["C", 0.6658, 0.6679, 0.0162], ["C", 0.837, 0.0018, 0.0149], ["C", 0.6704, 0.1722, 0.0128], ["C", 0.8309, 0.5019, 0.0153], ["C", 0.0012, 0.8342, 0.0135], ["C", 0.002, 0.3345, 0.0137], ["Si", 0.1655, 0.6656, 0.0555], ["Si", 0.3353, 0.0022, 0.0554], ["Si", 0.1676, 0.1671, 0.0548], ["Si", 0.3313, 0.4988, 0.0554], ["Si", 0.4991, 0.8336, 0.0566], ["Si", 0.4988, 0.3341, 0.0555], ["Si", 0.6664, 0.6656, 0.0576], ["Si", 0.8351, 0.001, 0.0572], ["Si", 0.6671, 0.1685, 0.0552], ["Si", 0.8331, 0.5001, 0.0562], ["Si", 0.0009, 0.8335, 0.0555], ["Si", 0.0007, 0.3339, 0.0554], ["C", 0.1667, 0.5, 0.0697], ["C", 0.3333, 0.8333, 0.0697], ["C", 0.1667, 1.0, 0.0697], ["C", 0.3333, 0.3333, 0.0697], ["C", 0.5, 0.6667, 0.0697], ["C", 0.5, 0.1667, 0.0697], ["C", 0.6667, 0.5, 0.0697], ["C", 0.8333, 0.8333, 0.0697], ["C", 0.6667, 1.0, 0.0697], ["C", 0.8333, 0.3333, 0.0697], ["C", 0.0, 0.6667, 0.0697], ["C", 0.0, 0.1667, 0.0697], ["Si", 0.1667, 0.5, 0.1117], ["Si", 0.3333, 0.8333, 0.1117], ["Si", 0.1667, 1.0, 0.1117], ["Si", 0.3333, 0.3333, 0.1117], ["Si", 0.5, 0.6667, 0.1117], ["Si", 0.5, 0.1667, 0.1117], ["Si", 0.6667, 0.5, 0.1117], ["Si", 0.8333, 0.8333, 0.1117], ["Si", 0.6667, 1.0, 0.1117], ["Si", 0.8333, 0.3333, 0.1117], ["Si", 0.0, 0.6667, 0.1117], ["Si", 0.0, 0.1667, 0.1117], ["C", 0.1667, 0.6667, 0.1257], ["C", 0.3333, 0.0, 0.1257], ["C", 0.1667, 0.1667, 0.1257], ["C", 0.3333, 0.5, 0.1257], ["C", 0.5, 0.8333, 0.1257], ["C", 0.5, 0.3333, 0.1257], ["C", 0.6667, 0.6667, 0.1257], ["C", 0.8333, 0.0, 0.1257], ["C", 0.6667, 0.1667, 0.1257], ["C", 0.8333, 0.5, 0.1257], ["C", 0.0, 0.8333, 0.1257], ["C", 0.0, 0.3333, 0.1257], ["Si", 0.1667, 0.6667, 0.1676], ["Si", 0.3333, 0.0, 0.1676], ["Si", 0.1667, 0.1667, 0.1676], ["Si", 0.3333, 0.5, 0.1676], ["Si", 0.5, 0.8333, 0.1676], ["Si", 0.5, 0.3333, 0.1676], ["Si", 0.6667, 0.6667, 0.1676], ["Si", 0.8333, 0.0, 0.1676], ["Si", 0.6667, 0.1667, 0.1676], ["Si", 0.8333, 0.5, 0.1676], ["Si", 0.0, 0.8333, 0.1676], ["Si", 0.0, 0.3333, 0.1676], ["C", 1.0, 0.5, 0.1815], ["C", 0.1667, 0.8333, 0.1815], ["C", 0.0, 0.0, 0.1815], ["C", 0.1667, 0.3333, 0.1815], ["C", 0.3333, 0.6667, 0.1815], ["C", 0.3333, 0.1667, 0.1815], ["C", 0.5, 0.5, 0.1815], ["C", 0.6667, 0.8333, 0.1815], ["C", 0.5, 1.0, 0.1815], ["C", 0.6667, 0.3333, 0.1815], ["C", 0.8333, 0.6667, 0.1815], ["C", 0.8333, 0.1667, 0.1815], ["Si", 1.0, 0.5, 0.2235], ["Si", 0.1667, 0.8333, 0.2235], ["Si", 0.0, 0.0, 0.2235], ["Si", 0.1667, 0.3333, 0.2235], ["Si", 0.3333, 0.6667, 0.2235], ["Si", 0.3333, 0.1667, 0.2235], ["Si", 0.5, 0.5, 0.2235], ["Si", 0.6667, 0.8333, 0.2235], ["Si", 0.5, 1.0, 0.2235], ["Si", 0.6667, 0.3333, 0.2235], ["Si", 0.8333, 0.6667, 0.2235], ["Si", 0.8333, 0.1667, 0.2235], ["C", 0.1667, 0.6667, 0.2375], ["C", 0.3333, 0.0, 0.2375], ["C", 0.1667, 0.1667, 0.2375], ["C", 0.3333, 0.5, 0.2375], ["C", 0.5, 0.8333, 0.2375], ["C", 0.5, 0.3333, 0.2375], ["C", 0.6667, 0.6667, 0.2375], ["C", 0.8333, 0.0, 0.2375], ["C", 0.6667, 0.1667, 0.2375], ["C", 0.8333, 0.5, 0.2375], ["C", 0.0, 0.8333, 0.2375], ["C", 0.0, 0.3333, 0.2375], ["H", 0.1667, 0.6667, 0.2612], ["H", 0.3333, 0.0, 0.2612], ["H", 0.1667, 0.1667, 0.2612], ["H", 0.3333, 0.5, 0.2612], ["H", 0.5, 0.8333, 0.2612], ["H", 0.5, 0.3333, 0.2612], ["H", 0.6667, 0.6667, 0.2612], ["H", 0.8333, 0.0, 0.2612], ["H", 0.6667, 0.1667, 0.2612], ["H", 0.8333, 0.5, 0.2612], ["H", 0.0, 0.8333, 0.2612], ["H", 0.0, 0.3333, 0.2612], ["Sm", 0.3733, 0.8486, 0.7484], ["O", 0.3115, 0.0271, 0.7627], ["O", 0.226, 0.1542, 0.9124], ["Sm", 0.761, 0.8054, 0.8748], ["Sm", 0.166, 0.6721, 0.6798], ["Sm", 0.0129, 0.3173, 0.673], ["Sm", 0.8456, 0.6675, 0.8078], ["O", 0.1636, 0.8335, 0.6454], ["O", 0.8376, 0.1885, 0.7062], ["O", 0.4794, 0.231, 0.6999], ["O", 0.2259, 0.1579, 0.8202], ["O", 0.1575, 0.889, 0.7041], ["O", 0.4248, 0.3496, 0.8666], ["O", 0.101, 0.7824, 0.8175], ["O", 0.6629, 0.3189, 0.6445], ["O", 0.59, 0.8643, 0.8546], ["Sm", 0.7086, 0.4608, 0.6818], ["Sm", 0.9861, 0.7987, 0.9407], ["O", 0.9656, 0.4799, 0.9648], ["O", 0.3346, 0.6773, 0.9634], ["O", 0.9699, 0.8837, 0.8967], ["Sm", 0.558, 0.8008, 0.9393], ["O", 0.8011, 0.6587, 0.9662], ["Sm", 0.9855, 0.1069, 0.8155], ["O", 0.1335, 0.7413, 0.9134], ["Sc", 0.624, 0.0269, 0.8814], ["Sm", 0.3379, 0.3232, 0.6774], ["O", 0.5714, 0.8153, 0.7541], ["Sm", 0.3632, 0.0213, 0.6742], ["O", 0.0121, 0.4968, 0.6455], ["Sm", 0.1109, 0.0021, 0.7423], ["O", 0.9437, 0.5825, 0.6997], ["O", 0.7635, 0.2314, 0.8546], ["O", 0.7509, 0.993, 0.9085], ["Sm", 0.3095, 0.9934, 0.8144], ["O", 0.3637, 0.3621, 0.7629], ["Sm", 0.5167, 0.2651, 0.7481], ["O", 0.5847, 0.315, 0.8158], ["O", 0.5656, 0.6594, 0.9031], ["Sm", 0.6871, 0.0113, 0.6747], ["O", 0.9217, 0.7648, 0.7564], ["O", 0.3773, 0.8302, 0.799], ["Sc", 0.2322, 0.1616, 0.8684], ["O", 0.9508, 0.3348, 0.9088], ["Sm", 0.7741, 0.044, 0.7468], ["Sm", 0.6391, 0.3587, 0.8649], ["Sm", 0.9499, 0.8444, 0.6756], ["O", 0.3252, 0.6664, 0.6437], ["O", 0.777, 0.8659, 0.7066], ["Sm", 0.3926, 0.3874, 0.9287], ["O", 0.997, 0.0079, 0.6441], ["O", 0.3541, 0.1775, 0.9624], ["O", 0.014, 0.1369, 0.7636], ["O", 0.1528, 0.1935, 0.7095], ["Sm", 0.7485, 0.2517, 0.9387], ["O", 0.1233, 0.5719, 0.8598], ["O", 0.5213, 0.008, 0.9615], ["O", 0.8076, 0.6028, 0.8589], ["O", 0.8367, 0.1661, 0.6423], ["Sm", 0.7689, 0.2656, 0.8023], ["O", 0.3677, 0.5797, 0.8242], ["Sm", 0.1541, 0.5966, 0.8068], ["O", 0.6337, 0.1463, 0.7593], ["Sm", 0.5824, 0.8057, 0.8059], ["Sm", 0.0068, 0.1459, 0.924], ["O", 0.5146, 0.0022, 0.6431], ["O", 0.1897, 0.8587, 0.9651], ["Sm", 0.3772, 0.6522, 0.8724], ["Sc", 0.9922, 0.3431, 0.864], ["O", 0.0434, 0.1827, 0.8672], ["O", 0.7612, 0.0475, 0.7977], ["O", 0.7235, 0.475, 0.7385], ["Sm", 0.4855, 0.6715, 0.6762], ["Sm", 0.067, 0.7612, 0.8688], ["O", 0.4966, 0.5032, 0.6445], ["O", 0.8444, 0.864, 0.827], ["O", 0.0136, 0.3387, 0.817], ["O", 0.5711, 0.176, 0.9022], ["O", 0.445, 0.8597, 0.9047], ["Sm", 0.1406, 0.5469, 0.9317], ["O", 0.8451, 0.1473, 0.9648], ["O", 0.9126, 0.5062, 0.7879], ["O", 0.8234, 0.6546, 0.6462], ["Sm", 0.4183, 0.4033, 0.8123], ["O", 0.1782, 0.3242, 0.6428], ["O", 0.2751, 0.9919, 0.8654], ["Sm", 0.179, 0.3632, 0.7426], ["O", 0.5407, 0.5268, 0.7028], ["O", 0.3283, 0.1637, 0.6433], ["Sc", 0.9436, 0.589, 0.7448], ["O", 0.6234, 0.6162, 0.7921], ["O", 0.1702, 0.337, 0.9609], ["Sm", 0.3463, 0.0048, 0.926], ["O", 0.4346, 0.8577, 0.6974], ["O", 0.27, 0.4754, 0.9054], ["O", 0.6562, 0.3523, 0.9645], ["O", 0.1653, 0.6219, 0.7518], ["O", 0.5054, 0.5456, 0.965], ["Sm", 0.6696, 0.6664, 0.7416], ["O", 0.2346, 0.4926, 0.697], ["O", 0.6636, 0.8302, 0.6444], ["O", 0.9903, 0.993, 0.9631]]}, "definitions": "The barrier for holes is the channel's valence edge less the insulator's, and that for electrons is the insulator's conduction edge less the channel's. By our own rule, the glass's valence edge passes over one filled level for every 20 anions, which in oxides usually puts it 0.2 to 0.7 eV under the highest, and with nitrogen can put it further. Its conduction edge passes over up to as many empty levels that are spread over fewer than ten atoms.", "notes_on_the_results": {"caveats": ["Half or more of this design's stacks partly crystallised, so its mean barriers aren't those of a wholly amorphous insulator."]}, "run_times": ["r²SCAN and HSE06 on the channel's crystal in our DFT code (8 atoms): 8 s on 16 vCPUs (Intel Xeon).", "melt, quench and vibrations of the glass with PET-MAD, 6 runs (95 atoms): 915 to 1,081 s each on 4 vCPUs (AMD EPYC, Intel Xeon).", "r²SCAN relaxation of the glass in our DFT code, 6 runs (95 atoms): 139 to 504 s each on 16 vCPUs (Intel Xeon).", "levels of the glass in our DFT code, once with HSE06 and twice with dielectric-dependent PBE0, 6 runs (95 atoms): 301 to 598 s each on 16 vCPUs (AMD EPYC, Intel Xeon).", "melt and quench of the insulator on the channel with PET-MAD, 10 runs (270 atoms): 989 to 1,342 s each on 16 vCPUs (AMD EPYC).", "r²SCAN relaxation of the stack in our DFT code, 10 runs (366 atoms): 216 to 418 s each on 16 vCPUs (AMD EPYC, Intel Xeon)."]}